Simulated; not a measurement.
{"formula": "Cs2NaCoO4", "space_group": "P2_1/m", "property": "relaxed structure and formation energy", "method": {"name": "r²SCAN+U (U = 2.3 eV on Co)", "program": "dft", "known_error": "On oxides and halides with a U in our tests, it missed measured formation enthalpies by 0.03 eV per atom and volumes by 1% on average. Its competing phases and elements may have used any of our builds. Put on one zero, their energies agreed within 0.13 meV per atom in nine of ten, but about one magnetic run in fifty ended in another state."}, "notes": ["A learned potential took the relaxation's first steps, and DFT finished it. No distortion of lower symmetry was looked for, except any that an order of spins or orbitals brings, so the crystal may be unstable against one.", "The hull is built from a list of measured and predicted phases of these elements, in the same method. Most of those were relaxed by a learned potential and then loosely by DFT, which in a few left the potential's cell as it was.", "The energies of the metals with a U, and of O₂, F₂ and Cl₂, each have a shift that is fitted to measured formation enthalpies.", "A label such as Cs1 counts that element's sites, in the structure's order.", "The formation energy is relative to bcc Cs, bcc Na, Co's fitted energy and O₂'s fitted energy.", "Our list of phases has no other structure of this formula, so none was compared.", "In a compound of low-spin Fe, Co or Ni without moments, the gap in r²SCAN+U can be too wide as well as too narrow."], "structure": {"cell": {"a": 6.026, "b": 6.115, "c": 8.188, "beta": 92.47}, "sites": [["Cs", "2e", 0.1473, 0.25, 0.1814], ["Cs", "2e", 0.699, 0.25, 0.4935], ["Na", "2e", 0.629, 0.25, 0.9719], ["Co", "2e", 0.2091, 0.25, 0.7584], ["O", "2e", 0.1995, 0.25, 0.5535], ["O", "2e", 0.9492, 0.25, 0.8279], ["O", "4f", 0.3498, 0.0288, 0.8329]], "relaxed_in": "r²SCAN+U (U = 2.3 eV on Co)", "before_relaxation": {"source": "a guess, made by putting other elements into another crystal's structure, and relaxing or resizing it with learned potentials", "space_group": "P2_1/m", "cell": {"a": 6.03, "b": 6.098, "c": 8.198, "beta": 92.53}, "sites": [["Cs", "2e", 0.1491, 0.25, 0.1818], ["Cs", "2e", 0.6902, 0.25, 0.4902], ["Na", "2e", 0.6238, 0.25, 0.9734], ["Co", "2e", 0.2011, 0.25, 0.7599], ["O", "2e", 0.1839, 0.25, 0.5544], ["O", "2e", 0.938, 0.25, 0.8222], ["O", "4f", 0.348, 0.0326, 0.8369]]}}, "values": {"formation_energy_eV_per_atom": -1.349, "energy_above_hull_meV_per_atom": 45, "band_gap_eV": 1.55, "gap_is_direct": true, "least_direct_gap_eV": 1.55, "density_g_per_cm3": 4.54, "volume_Å3_per_atom": 18.84, "magnetic_order": "none", "list_of_orders": [{"order": "spins opposed in half of the Co–Co pairs at 5.72 Å, half at 5.76 Å, half at 6.08 Å and all at 6.12 Å (2.4 μB on Co)", "energy_meV_per_magnetic_atom": -3.1}, {"order": "spins opposed in none of the Co–Co pairs at 5.72 Å, none at 5.76 Å, all at 6.08 Å and all at 6.12 Å (2.4 μB on Co)", "energy_meV_per_magnetic_atom": -3.0}, {"order": "spins opposed in none of the Co–Co pairs at 5.72 Å, all at 5.76 Å, all at 6.08 Å and all at 6.12 Å (2.4 μB on Co)", "energy_meV_per_magnetic_atom": -2.3}, {"order": "spins opposed in all of the Co–Co pairs at 5.72 Å, none at 5.76 Å, none at 6.08 Å and all at 6.12 Å (2.4 μB on Co)", "energy_meV_per_magnetic_atom": -2.0}, {"order": "parallel spins (2.4 μB on Co)", "energy_meV_per_magnetic_atom": 0}], "dimensions_of_bonding": 3, "is_polar": false, "nearest_neighbours_Å": {"Co–O": 1.68, "Na–O": 2.3, "Cs–O": 3.03}, "neighbours": {"Cs1": "10 O at 3.05 to 3.48 Å, 4 Na (1 at 3.44, 1 at 3.50 and 2 at 3.59 Å) and 1 Co at 3.50 Å", "Cs2": "9 O (7 at 3.03 to 3.17 and 2 at 3.81 Å), 4 Co (1 at 3.69 and 3 at 3.74 Å) and 3 Cs (1 at 3.80 and 2 at 3.89 Å)", "Na": "5 O (1 at 2.30, 2 at 2.34 and 2 at 2.41 Å) [NaO₅ square pyramid]", "Co": "4 O (1 at 1.68, 1 at 1.69 and 2 at 1.70 Å) [CoO₄ tetrahedron]", "O1": "1 Co at 1.68 Å and 5 Cs at 3.03 to 3.14 Å", "O2": "1 Co at 1.69 Å, 1 Na at 2.30 Å and 4 Cs (1 at 3.07, 1 at 3.08 and 2 at 3.11 Å)", "O3": "1 Co at 1.70 Å, 2 Na at 2.34 and 2.41 Å and 5 Cs at 3.17 to 3.81 Å"}, "shortest_distances_of_other_pairs_Å": {"Na–Co": 3.01, "Na–Na": 3.47}, "lowest_mixture_of_other_formulas": [{"formula": "Cs6Co2O7", "space_group": "P2_1/c", "share_of_atoms": 0.489, "formation_energy_eV_per_atom": -1.422, "structure_is_from": "the Materials Project"}, {"formula": "Na4CoO4", "space_group": "P-1", "share_of_atoms": 0.196, "formation_energy_eV_per_atom": -1.494, "structure_is_by_analogy": true}, {"formula": "CsO2", "space_group": "C2/c", "share_of_atoms": 0.163, "formation_energy_eV_per_atom": -1.056, "structure_is_from": "our own calculations"}, {"formula": "NaCoO2", "space_group": "R-3m", "share_of_atoms": 0.152, "formation_energy_eV_per_atom": -1.532, "structure_is_from": "the Materials Project"}], "energy_above_that_mixture_meV_per_atom": 45}, "notes_on_the_results": {"notes": ["Through its 5 O, Na shares edges with 2 Na and 1 Co, and corners with 3 Co. Through its 4 O, Co shares an edge with 1 Na, and corners with 3 Na. That count leaves out Cs.", "The relaxed crystal is itself among the listed phases, one built by analogy with a form of Cs₂NaVO₄.", "This is the lowest state found from 11 collinear starts. The list's distances and energies, per Co, are from rougher runs with fewer k-points, on the structure relaxed from parallel spins. With the two compared states relaxed and with the full k-points, this state lies 117 meV per Co below parallel spins. The list leaves out further states, from −2.0 up.", "Occupations of the d shells' natural orbitals, out of 1 for each spin, with U = 2.3 eV on Co: Co, 0.99 × 2, 0.53, 0.52, 0.51 in both spins.", "The band gap is direct, at the zone-boundary point k = (0.5, 0, 0). The conduction bands are as low at the zone-boundary point k = (0, 0, 0.5), to within 0.01 eV. Here k is in the reciprocal axes of the conventional cell."]}, "run_times": {"relaxation_and_ground_state": ["The learned potential PET-OMat, first guess at the structure, which DFT may not use (16 atoms): 11 s on 4 vCPUs (AMD EPYC).", "r²SCAN+U single point, 4 runs (16 atoms): from 6 s (75 k-points, light settings) to 46 s (36 k-points, spin-polarised) on 4 vCPUs, summing to 82 s.", "r²SCAN+U single point, 16 runs: from 9 s (16 atoms, 75 k-points, spin-polarised, light settings) to 23 s (16 atoms, 120 k-points, spin-polarised) on 16 vCPUs, summing to 3.5 min.", "r²SCAN+U search for the lowest filling of the orbitals (16 atoms, 8 k-points, spin-polarised, light settings): 4.5 min on 4 vCPUs (Intel Xeon).", "r²SCAN+U relaxation, 2 runs (16 atoms, 75 k-points, 6 steps): 13 s and 19 s (spin-polarised) on 16 vCPUs.", "r²SCAN+U single point with band energies, 2 runs (16 atoms, 120 k-points): 9 s (bands at 31 k-points) and 14 s (bands at 98 k-points) on 16 vCPUs (AMD EPYC).", "Together these used 95 vCPU-minutes."]}}